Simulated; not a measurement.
{"formula": "AgCrTeF2", "space_group": "P4/mmm", "property": "lattice thermal conductivity", "of": {"temperature_K": 300}, "method": {"name": "the phonons' Boltzmann equation with three-phonon, four-phonon and isotope scattering but none by electrons or spins, and wave-like tunnelling between branches, on forces from r²SCAN", "program": "The DFT code, phono3py 4.13 and FourPhonon 1.3, with our own scripts for the force constants", "known_error": "In our test on six metals, against the lattice's part in published calculations that have the electrons' scattering, three came within 15% and three were about 2 to 4 times too high, and four carbides and nitrides that we checked for their high values were 4 to 9 times too high."}, "notes": ["The crystal is taken as perfectly ordered, and any mixing of its elements on one kind of site, as in a solid solution, would usually lower the conductivity, and greatly if their masses differ widely.", "The conductivity is a mean over directions, for the perfect lattice as it is at 0 K, whether or not that survives to this temperature.", "The force constants were fitted to the forces in 30 randomly displaced supercells, without the long-range forces of Born charges, which need a gap.", "The forces are those of the antiferromagnetic state that was calculated, at 0 K. Heat that the spins carry is left out, and so is their scattering of phonons. That scattering would lower the lattice's part, above all where the spins are disordered.", "In r²SCAN the crystal has no gap, or one of under 0.1 eV. Heat that electrons carry, which is most of a good metal's, is left out, and so is their scattering of phonons. In our test, InAs, InSb and black phosphorus, whose calculated gaps are under 0.1 eV, came within 13% of their measured conductivities. Cu, TiC and θ-TaN came within 15% of the lattice's part in published calculations that have that scattering, but W was 4 times as high. Al was about 2 to 3.5 times as high as published even without it. TiN, HfN, TaC and NbC, which were checked for their high values, were 4 to 9 times as high as published lattice parts.", "The strongest bonds set the cubic forces' share, which says little of a loosely held atom.", "The carriers' medians are weighted by the heat that each mode carries, and that of the free path needn't be the product of the other two. These medians follow whichever modes still carry the heat, so more scattering can raise them.", "The carriers' speed along a direction is only its part that way, and the figures that name no direction are of the mean.", "Branches are counted from the lowest at each wavevector.", "The phonons' mesh has 2,475 wavevectors, and a listed mode's share of the heat is that of all its equivalent wavevectors together. The modes nearest Γ also stand for the longer waves that the mesh misses, so their shares, and those of the lowest frequencies, depend on the mesh. The four-phonon rates are sampled at random, so the lifetime and share of a mode that is scattered mostly that way can be far off.", "Tunnelling between branches is in the conductivity, and is left out of the shares of the heat and of the medians.", "The grains' walls are taken to scatter every phonon. The values by axis within one grain include tunnelling.", "The heat capacity and the diffusivity too are the vibrations' alone.", "The supercells' electrons are smeared by 0.2 eV, which weakens any anomaly that comes from the Fermi surface.", "Wavevectors q are in the reciprocal axes of the conventional cell.", "The values leave out spin–orbit coupling.", "The remaining notes are on the crystal's structure and ground state.", "Without a U, r²SCAN can turn an insulating oxide or halide with moments into a metal.", "r²SCAN can give a metal moments that are too large, or that the real one lacks, and can choose the wrong order."], "caution": "Some of these results are doubtful; see the notes after them.", "structure": {"cell": {"a": 3.929, "c": 5.833}, "sites": [["Ag", "1a", 0, 0, 0], ["Cr", "1d", 0.5, 0.5, 0.5], ["Te", "1c", 0.5, 0.5, 0], ["F", "2e", 0, 0.5, 0.5]], "relaxed_in": "r²SCAN", "starting_structure": "a calculated one from the Alexandria database"}, "values": {"conductivity_W_per_m_K": 8.3, "conductivity_by_axis_W_per_m_K": {"a": 12, "b": 12, "c": 1.9}, "isotopically_pure_conductivity_W_per_m_K": 8.4, "conductivity_in_100_nm_grains_W_per_m_K": 7.0, "conductivity_by_axis_within_one_100_nm_grain_W_per_m_K": {"a": 9.8, "b": 9.8, "c": 1.3}, "frequency_below_which_heat_is_carried_in_100_nm_grains_cm-1": {"50%": 113, "90%": 259}, "percent_of_heat_by_the_lowest_three_branches_in_100_nm_grains": 21, "lattice_thermal_diffusivity_mm2_per_s": 4.0, "isochoric_heat_capacity_MJ_per_m3_K": 2.09, "heat_carriers": {"median_free_path_nm": 11, "median_speed_km_per_s": 3.5, "median_lifetime_ps": 2.4, "percent_of_heat_capacity_that_carries_half_the_heat": 7.7}, "heat_carriers_along_the_best_direction": {"median_speed_km_per_s": 2.9, "median_lifetime_ps": 2.3, "percent_of_heat_capacity_that_carries_half_the_heat": 4.1}, "heat_carriers_along_the_worst_direction": {"median_speed_km_per_s": 1.5, "median_lifetime_ps": 17, "percent_of_heat_capacity_that_carries_half_the_heat": 0.24}, "frequency_below_which_heat_is_carried_cm-1": {"50%": 107, "90%": 257}, "percent_of_heat_by_frequency_cm-1": {"0 to 50": 18, "50 to 100": 27, "100 to 150": 23, "150 to 200": 11, "200 to 250": 9, "250 to 300": 8, "over 300": 4}, "percent_of_heat_by_branch": {"1": 10, "2": 9, "3": 7, "4": 9, "5": 19, "6": 10, "7 to 15": 36}, "modes_that_carry_the_most_heat": [{"branch": 1, "at": "q = (1/15, 0, 0)", "equivalent_wavevectors": 4, "frequency_cm-1": 9, "speed_km_per_s": 1.6, "lifetime_ps": 550, "percent_of_heat": 2.5}, {"branch": 1, "at": "q = (1/15, 1/15, 0)", "equivalent_wavevectors": 4, "frequency_cm-1": 13, "speed_km_per_s": 1.6, "lifetime_ps": 250, "percent_of_heat": 1.0}, {"branch": 3, "at": "q = (1/15, 0, 1/11)", "equivalent_wavevectors": 8, "frequency_cm-1": 33, "speed_km_per_s": 4.5, "lifetime_ps": 15, "percent_of_heat": 0.8}, {"branch": 1, "at": "q = (1/15, 1/15, 1/11)", "equivalent_wavevectors": 8, "frequency_cm-1": 22, "speed_km_per_s": 2.6, "lifetime_ps": 37, "percent_of_heat": 0.6}, {"branch": 2, "at": "q = (1/15, 0, 1/11)", "equivalent_wavevectors": 8, "frequency_cm-1": 20, "speed_km_per_s": 2.8, "lifetime_ps": 28, "percent_of_heat": 0.6}, {"branch": 5, "at": "q = (2/15, 1/15, 4/11)", "equivalent_wavevectors": 16, "frequency_cm-1": 82, "speed_km_per_s": 4.5, "lifetime_ps": 7.3, "percent_of_heat": 0.6}, {"branch": 2, "at": "q = (0, 0, 1/11)", "equivalent_wavevectors": 2, "frequency_cm-1": 8, "speed_km_per_s": 1.5, "lifetime_ps": 330, "percent_of_heat": 0.6}, {"branch": 1, "at": "q = (0, 0, 1/11)", "equivalent_wavevectors": 2, "frequency_cm-1": 8, "speed_km_per_s": 1.5, "lifetime_ps": 330, "percent_of_heat": 0.6}], "heat_capacity_weighted_anharmonic_linewidth_percent_of_frequency": 2.7, "cubic_forces_at_classical_thermal_displacements_percent_of_harmonic": 23, "four_phonon_percent_of_heat_carrying_phonons_scattering": 18, "tunnelling_percent_of_conductivity": 2}, "ground_state": {"method": "r²SCAN", "program": "dft", "energy_above_hull_meV_per_atom": 113, "magnetic_order": "antiferromagnetic"}, "notes_on_the_results": {"notes": ["The conductivity would be 34% higher without four-phonon scattering, and 14% lower in the relaxation-time approximation.", "Our own correction for the longest sound waves, which phono3py's mesh samples poorly, gives 3% of the conductivity.", "By the fitted force constants, the lowest optical mode at Γ is 44 cm⁻¹, moving the atoms mostly along c, with 67% of its kinetic energy on Ag and 21% on Te; and the lowest mode of the waves that double the cell, at M, is 24 cm⁻¹, moving the atoms mostly along c, with 100% of its kinetic energy on Ag. Under 40 cm⁻¹ the fit can be off by tens of cm⁻¹, and can hide a weak instability. A mode can be low because its atoms are heavy, so these shares needn't show which atom is held most loosely.", "A separate calculation of its harmonic spectrum, by frozen waves, found no imaginary mode at its own wavevectors."]}, "run_times": {"this_property": ["Drawing of randomly displaced supercells: 2 s on 4 vCPUs (AMD EPYC).", "r²SCAN single point, 34 runs (spin-polarised): from 37 s (60 atoms, 18 k-points) to 14 min (100 atoms, 3×3×3 k-mesh) on 16 vCPUs, summing to 1.7 h.", "phono3py and FourPhonon, phonon Boltzmann transport with three-phonon scattering and randomly sampled four-phonon processes, after a fit of force constants to given forces (5 atoms, 2,475 three-phonon q-points): 4.4 min on 16 vCPUs (AMD EPYC).", "Together these used 28 vCPU-hours."]}}